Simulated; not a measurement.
{"formula": "Fe7C3", "space_group": "Pnma", "property": "relaxed structure and ground state", "method": {"name": "r²SCAN", "program": "dft", "in_general": "The crystal is relaxed with density functional theory in a plane-wave PAW code, using r²SCAN, a meta-GGA functional, with spin. DFT starts from a learned potential's guess (PET-MAD or PET-OMat) where that lies near the starting structure, and from the starting structure too where the guess goes far. A few collinear magnetic orders are tried wherever a moment survives, and the relaxation keeps the starting symmetry unless such an order lowers it. All this is at 0 K, for perfectly ordered crystals, without zero-point energy, spin–orbit coupling, a Hubbard U or long-range dispersion forces.", "caveats": ["In our tests r²SCAN made most magnetic metals' net moments too large, a few by over half. A weak moment can be several times too large, and even a large one may not be real.", "r²SCAN puts the magnetic metals Cr, Fe and Co too low in energy beside many of their compounds, so one that has been made can seem unstable, most of all where that element is among its competing phases. In our tests, the formation energies of CoSb, Co₂P, Zr₂Co, HfCo₂, FeGe, FeSi and Cr₃Si lay about 0.1 to 0.2 eV per atom above measured ones, but those of Pt's alloys with Cr or Fe (CrPt₃, FePt, FePt₃ and Fe₃Pt) lay about as far below."]}, "notes": ["r²SCAN puts the magnetic metals Cr, Fe and Co too low in energy beside many of their compounds, so one that has been made can seem unstable, most of all where that element is among its competing phases. In our tests, the formation energies of CoSb, Co₂P, Zr₂Co, HfCo₂, FeGe, FeSi and Cr₃Si lay about 0.1 to 0.2 eV per atom above measured ones, but those of Pt's alloys with Cr or Fe (CrPt₃, FePt, FePt₃ and Fe₃Pt) lay about as far below.", "In our tests r²SCAN made most magnetic metals' net moments too large, a few by over half. A weak moment can be several times too large, and even a large one may not be real."], "values": {"volume_Å3_per_atom": 9.12, "density_g_per_cm3": 7.78, "formation_energy_eV_per_atom": 0.189, "cohesive_energy_eV_per_atom": 5.36, "band_gap_eV": 0.0, "magnetic_order": "ferromagnetic", "net_spin_moment_μB_per_formula_unit": 14.97, "largest_atomic_spin_moment_μB": 2.44}, "structure": {"cell": {"a": 4.502, "b": 6.856, "c": 11.815}, "sites": [["Fe", "4c", 0.0767, 0.25, 0.1271], ["Fe", "4c", 0.2521, 0.25, 0.9164], ["Fe", "4c", 0.2543, 0.25, 0.7042], ["Fe", "8d", 0.0727, 0.066, 0.3109], ["Fe", "8d", 0.25, 0.5657, 0.0208], ["C", "4c", 0.472, 0.25, 0.0633], ["C", "8d", 0.0305, 0.0274, 0.8447]], "relaxed_in": "r²SCAN", "starting_structure": "a calculated one from the Materials Project", "before_relaxation": {"space_group": "Pnma", "cell": {"a": 4.517, "b": 6.857, "c": 11.762}, "sites": [["Fe", "4c", 0.077, 0.25, 0.1279], ["Fe", "4c", 0.2754, 0.25, 0.9123], ["Fe", "4c", 0.3022, 0.25, 0.6994], ["Fe", "8d", 0.058, 0.0637, 0.309], ["Fe", "8d", 0.2476, 0.5663, 0.0162], ["C", "4c", 0.4674, 0.25, 0.0613], ["C", "8d", 0.0436, 0.0261, 0.8521]]}}, "notes_on_the_results": {"notes": ["Relaxed Fe₇C₃: space group Pnma, 40 atoms in the primitive cell, 9.12 Å³ per atom, 7.78 g/cm³", "Neighbours: Fe1 and Fe4 have 3 C at 1.93 to 2.00 Å and 11 Fe at 2.51 to 2.70 Å. Fe2 has 3 C (1 at 2.00 and 2 at 2.01 Å) and 12 Fe at 2.49 to 2.69 Å. Fe3 has 4 C (2 at 2.05 and 2 at 2.47 Å, the nearest two 96° apart) and 11 Fe at 2.50 to 2.67 Å. Fe5 has 4 C (2 at 2.04 to 2.05 and 2 at 2.39 to 2.44 Å, the nearest two 147° apart) and 11 Fe at 2.47 to 2.69 Å. C1 and C2 have 8 Fe (6 at 1.93 to 2.05 and 2 at 2.39 to 2.47 Å).", "Formation energy: 0.189 eV per atom, from ferromagnetic bcc Fe (space group Im-3m) and graphite (space group P6_3/mmc).", "Magnetism: ferromagnetic, with a net moment of 14.97 μB per formula unit (μ₀M = 1.914 T). The moments within atomic spheres, whose radii are about 0.4 of each atom's shortest bond and so grow with it, are Fe1 1.89, Fe2 2.26, Fe3 2.44, Fe4 1.92, Fe5 2.37, C1 −0.14, C2 −0.14 μB.", "This is the lowest state found from 43 collinear starts. On the structure relaxed from parallel spins, rougher runs with fewer k-points give the states these energies in meV per Fe, by the share of pairs that are opposed: parallel, 0; none of Fe5–Fe5 at 2.47 Å, all of Fe3–Fe3 at 2.50 Å, all of Fe2–Fe3 at 2.51 Å, all of Fe1–Fe4 at 2.51 Å and none of Fe4–Fe5 at 2.61 Å, +57; none of Fe5–Fe5 at 2.47 Å, none of Fe3–Fe3 at 2.50 Å, none of Fe2–Fe3 at 2.51 Å, all of Fe1–Fe4 at 2.51 Å and none of Fe4–Fe5 at 2.61 Å, +66; all of Fe5–Fe5 at 2.47 Å, all of Fe3–Fe3 at 2.50 Å, all of Fe2–Fe3 at 2.51 Å, none of Fe1–Fe4 at 2.51 Å and all of Fe4–Fe5 at 2.61 Å, +76. With each relaxed and with the full k-points, the best other state lies 45 meV per Fe higher. The list leaves out further states, from +86 up.", "Band gap (r²SCAN): none, so it is a metal. The density of states at the Fermi level, averaged over about 0.1 eV, is 0.46 per eV per atom. Its spin polarisation is 46%, in favour of the minority spin."]}, "run_times": {"this_calculation": ["The learned potential PET-OMat, first guess at the structure, which DFT may not use (40 atoms): 9 s on 4 vCPUs (AMD EPYC).", "r²SCAN single point, 49 runs: from 19 s (40 atoms, 120 k-points, light settings) to 6.6 min (40 atoms, 240 k-points, spin-polarised) on 16 vCPUs, summing to 50 min.", "r²SCAN relaxation, 4 runs (40 atoms, spin-polarised): from 2.0 min (126 k-points, 7 steps) to 2.8 min (96 k-points, 9 steps) on 16 vCPUs (AMD EPYC), summing to 9.7 min.", "r²SCAN single point with band energies (40 atoms, 240 k-points, bands at 130 k-points, spin-polarised): 8.1 min on 16 vCPUs (AMD EPYC).", "Together these used 18 vCPU-hours."]}}